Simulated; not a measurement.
{"formula": "Ba6Sc2Al4O15", "space_group": "P2/c", "property": "point defect", "of": {"defect": "Ba vacancy", "site": ["Ba", "4g", 0.0276, 0.2475, 0.5884]}, "method": {"name": "HSE06 supercell at one k-point, with the atoms held where r²SCAN left them after a search in PBEsol, and corrected for its size", "program": "VASP 6.6.1, with our DFT code for the band gap and the permittivities, and pydefect 0.10.1 for the correction"}, "notes": ["At a charge of 0 or above, the vacancy's holes can bond the anions around it in many ways. So further starting structures brought those anions together, or moved one towards the empty site. The most promising new structures, if any, were also relaxed in r²SCAN, and count where it finds them clearly lower. A still lower one isn't ruled out.", "Only the nearest neighbours are listed, so longer bonds may be left out.", "The remaining notes are on the crystal's structure and ground state.", "The gap in r²SCAN is typically 20 to 30% too narrow, by our tests."], "caution": "Some of these results are doubtful; see the notes after them.", "structure": {"cell": {"a": 7.756, "b": 5.769, "c": 18.067, "beta": 92.02}, "sites": [["Ba", "2e", 0, 0.2347, 0.25], ["Ba", "2f", 0.5, 0.1926, 0.25], ["Ba", "4g", 0.0276, 0.2475, 0.5884], ["Ba", "4g", 0.4987, 0.2533, 0.5806], ["Sc", "4g", 0.2515, 0.2496, 0.4114], ["Al", "4g", 0.2226, 0.2581, 0.7715], ["Al", "4g", 0.2492, 0.2485, 0.0535], ["O", "2e", 0, 0.7205, 0.25], ["O", "4g", 0.0563, 0.2597, 0.1037], ["O", "4g", 0.2366, 0.0038, 0.4965], ["O", "4g", 0.238, 0.4933, 0.9923], ["O", "4g", 0.2444, 0.023, 0.8347], ["O", "4g", 0.2658, 0.4843, 0.3213], ["O", "4g", 0.3174, 0.1839, 0.6902], ["O", "4g", 0.4674, 0.251, 0.0889]], "relaxed_in": "r²SCAN", "starting_structure": "a guess, made by putting other elements into another crystal's structure, and relaxing or resizing it with learned potentials"}, "values": {"host_band_gap_eV": 5.37, "stable_charges": [0, -2], "further_charges_may_be_stable": true, "transition_levels": [{"charges": "0/-2", "above_valence_band_eV": 1.26, "below_conduction_band_eV": 4.11}]}, "ground_state": {"method": "r²SCAN", "program": "our DFT code", "energy_above_hull_meV_per_atom": 0, "magnetic_order": "none"}, "notes_on_the_results": {"notes": ["Charges from +2 to −2 were calculated, in a supercell of 108 atoms whose images lie 9.7 Å apart. There, at one mean-value k-point, away from Γ, VASP relaxed 58 defect structures with PBEsol, and then, with r²SCAN, the best at each charge that the defect held. A relaxation stops, often at its first step in the second functional, once it is predicted to gain under 4 meV more in the first or 8 meV in the second, and that gain is counted. One that runs out of steps may have up to 50 meV left. The size correction (after Kumagai and Oba) uses a static permittivity of 15 to 23 by axis. Of three sites it is on the one that is lowest at a charge of −2, by 0.00 and 0.16 eV in PBEsol. Its other charges were started only there, and on another site its levels may differ. Of the four sites that Ba has, only three were calculated.", "VASP then ran HSE06 on four of the defect's structures and on the perfect cell, with the atoms held. Those are the states that were stable in r²SCAN or might become so, and the hybrid hasn't tested any other charge. The valence-band top is the perfect cell's highest level, moved by r²SCAN's step from its k-point to the true top, and the gap of 5.4 eV is HSE06's by our DFT code.", "As the Fermi level rises through the gap, the defect's charge goes from 0 to −2. (0/−2) lies 1.26 eV above the valence-band top and 4.11 eV below the conduction-band bottom. It takes more than one electron at once, but there the charge −1 lies 0.07 eV higher, so near that a negative U isn't shown. No positive state was found to be stable in the gap.", "Counting from the valence-band top, the study from r²SCAN's energies, in the same gap, has (0/−1) at 1.10 eV; (−1/−2) at 1.29 eV.", "At a charge of −2, its 10 nearest O (at first 2.75 to 3.24 Å away) move by up to 0.6 Å outwards and 0.1 Å inwards, and its 2 nearest Al (at first 3.24 to 3.29 Å away) move about 0.1 Å inwards. At a charge of 0, one O atom nearby moves 1.4 Å towards the site, and then has 2 Al at 1.80 Å, while one other O atom moves 1.1 Å, and two O have formed a bond of 1.52 Å.", "At a charge of 0, HSE06 leaves a force of 0.9 eV/Å, net of any in the perfect cell, on an atom, so that state might gain up to some tenths of an eV by relaxing.", "HSE06 often makes so wide a gap too narrow, by a few tenths of an eV or, in the widest, by over 2 eV, so levels may lie further from one edge or both than is given, and one just inside the true gap may be missed."], "on_the_method": {"known_error": "This sort of defect wasn't checked systematically, but donors' levels deeper than 0.1 eV were 0.3 eV from measured ones on average, and anion vacancies' 0.5 eV."}}, "run_times": {"this_property": ["Our DFT code, r²SCAN single point (54 atoms, 12 k-points): 7 s on 16 vCPUs (AMD EPYC).", "Our DFT code, HSE06 single point with band energies (54 atoms, 8 k-points, bands at 1 k-point): 4.2 min on 32 vCPUs (Intel Xeon).", "Our DFT code, r²SCAN single point with band energies (54 atoms, 30 k-points, bands at 4 k-points): 17 s on 16 vCPUs (Intel Xeon).", "Our DFT code, r²SCAN DFPT Γ-point phonons, permittivity and Born charges with their ground state (54 atoms, 12 k-points, further k-points of its own for the field's response): 2.6 min on 16 vCPUs (AMD EPYC).", "pydefect, finite-size charge corrections, 50 runs: 2 to 13 s each on 4 vCPUs (AMD EPYC), summing to 3.0 min.", "Its runs, timed or not, include those on the perfect crystal, and the semilocal search for the defect's structures."]}}